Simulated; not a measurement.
{"formula": "K2ScTe3O12", "space_group": "R-3m", "property": "relaxed structure and formation energy", "method": {"name": "r²SCAN", "program": "our DFT code", "known_error": "On oxides and halides in our tests, it missed measured formation enthalpies by 0.07 eV per atom and volumes by 1% on average. Its competing phases and elements may have used any of our builds. Put on one zero, their energies agreed within 0.13 meV per atom in nine of ten, but about one magnetic run in fifty ended in another state."}, "notes": ["A learned potential took the relaxation's first steps, and DFT finished it. No distortion of lower symmetry was looked for, except any that an order of spins or orbitals brings, so the crystal may be unstable against one.", "The values with spin–orbit coupling rest on a further run, with no atom moved and the spins started along c. All the others leave it out. In our tests on six compounds, our DFT code and VASP differed by 0.01 eV per atom on average in the coupling's effect on the formation energy.", "The hull is built from a list of measured and predicted phases of these elements, in the same method. Most of those were relaxed by a learned potential and then loosely by DFT, which in a few left the potential's cell as it was.", "In our tests the cohesive energies of 22 transition metals missed by 0.4 eV per atom on average, and a compound carries its elements' errors in proportion.", "The states at the Fermi level are averaged over about 0.1 eV.", "A label such as O1 counts that element's sites, in the structure's order.", "The formation energy is relative to bcc K, hcp Sc (ferromagnetic in r²SCAN, unlike the real metal; the moments lower that metal by about 40 meV per Sc atom), trigonal Te and O₂ molecules.", "Our list of phases has no other structure of this formula, so none was compared.", "Without a U, r²SCAN can turn an insulating oxide or halide with moments into a metal.", "r²SCAN can give a metal moments that are too large, or that the real one lacks, and can choose the wrong order."], "values": {"formation_energy_eV_per_atom": -1.585, "energy_above_hull_meV_per_atom": 38, "cohesive_energy_eV_per_atom": 4.18, "band_gap_eV": 0.0, "states_at_fermi_level_per_eV_per_atom": 0.3, "unenhanced_sommerfeld_coefficient_mJ_per_K2_per_mol_of_atoms": 0.7, "density_g_per_cm3": 4.29, "volume_Å3_per_atom": 15.02, "magnetic_order": "ferromagnetic", "kind_of_order_is_decided_in_this_method": true, "net_moment_μB_per_formula_unit": 1.0, "formation_energy_with_spin_orbit_eV_per_atom": -1.573, "band_gap_with_spin_orbit_eV": 0.0, "states_at_fermi_level_with_spin_orbit_per_eV_per_atom": 0.3, "dimensions_of_bonding": 3, "is_polar": false, "nearest_neighbours_Å": {"Te–O": 1.86, "Sc–O": 2.08, "K–O": 3.03}, "neighbours": {"K": "6 O (3 at 3.03 and 3 at 3.21 Å) [KO₆ octahedron, angles 86 to 92°; 12 more O at 3.64 to 3.70 Å]", "Sc": "6 O at 2.08 Å [ScO₆ octahedron]", "Te": "6 O (2 at 1.86 and 4 at 1.95 Å) [TeO₆ octahedron, angles 85 to 95°]", "O1": "2 Te at 1.95 Å (137° apart) and 1 K at 3.21 Å", "O2": "1 Te at 1.86 Å, 1 Sc at 2.08 Å (Te–O–Sc 135°) and 1 K at 3.03 Å"}, "lowest_mixture_of_other_formulas": [{"formula": "KScTe2O8", "space_group": "C2/c", "share_of_atoms": 0.5, "formation_energy_eV_per_atom": -1.807, "structure_is_by_analogy": true}, {"formula": "KTe2O6", "space_group": "C2/m", "share_of_atoms": 0.25, "formation_energy_eV_per_atom": -1.263, "structure_is_from": "the Materials Project"}, {"formula": "K3ScTe2O9", "space_group": "P6_3/mmc", "share_of_atoms": 0.208, "formation_energy_eV_per_atom": -1.934, "structure_is_by_analogy": true}, {"formula": "O2", "space_group": "C2/m", "share_of_atoms": 0.042, "formation_energy_eV_per_atom": -0.028, "structure_is_from": "the Materials Project"}], "energy_above_that_mixture_meV_per_atom": 38}, "structure": {"cell": {"a": 7.249, "c": 17.83}, "sites": [["K", "6c", 0, 0, 0.3691], ["Sc", "3a", 0, 0, 0], ["Te", "9d", 0.5, 0, 0.5], ["O", "18h", 0.1318, 0.8682, 0.187], ["O", "18h", 0.1379, 0.8621, 0.9357]], "relaxed_in": "r²SCAN", "before_relaxation": {"source": "a calculated one from the Alexandria database", "space_group": "R-3m", "cell": {"a": 7.341, "c": 18.013}, "sites": [["K", "6c", 0, 0, 0.369], ["Sc", "3a", 0, 0, 0], ["Te", "9d", 0.5, 0, 0.5], ["O", "18h", 0.133, 0.867, 0.1884], ["O", "18h", 0.1375, 0.8625, 0.9361]]}}, "notes_on_the_results": {"notes": ["Through its 6 O, Sc shares corners with 6 Te. Through its 6 O, Te shares corners with 2 Sc and 4 Te (Te–O–Te 137°). That count leaves out K.", "Its Fermi level lies about 0.2 eV below a gap of about 2.4 eV, with 1 hole between them for every 18 atoms."]}, "run_times": {"relaxation_and_ground_state": ["The learned potential PET-MAD, first guess at the structure, which DFT may not use (18 atoms): 12 s on 4 vCPUs (Intel Xeon).", "Our DFT code, r²SCAN single point, 5 runs (18 atoms): from 12 s (5×5×5 k-mesh, light settings) to 40 s (5×5×5 k-mesh, spin-polarised, light settings) on 4 vCPUs (Intel Xeon), summing to 1.8 min.", "Our DFT code, r²SCAN single point, 8 runs: from 10 s (18 atoms, 7×7×7 k-mesh) to 25 s (36 atoms, 64 k-points, spin-polarised, light settings) on 16 vCPUs (Intel Xeon), summing to 2.3 min.", "Our DFT code, r²SCAN relaxation, 3 runs (18 atoms): from 8 s (7×7×7 k-mesh, 3 steps) to 24 s (5×5×5 k-mesh, spin-polarised, 6 steps) on 16 vCPUs (Intel Xeon), summing to 43 s.", "Our DFT code, r²SCAN single point with band energies, 2 runs (18 atoms, 7×7×7 k-mesh, spin-polarised): 18 s (bands at 18 k-points) and 39 s (bands at 101 k-points) on 16 vCPUs (Intel Xeon).", "Our DFT code, r²SCAN single point with density of states (18 atoms, 4×4×4 k-mesh, 8×8×8 k-mesh for the density of states, spin-polarised): 9 s on 16 vCPUs (AMD EPYC).", "Our DFT code, r²SCAN+SOC single point with density of states (18 atoms, 4×4×4 k-mesh, 8×8×8 k-mesh for the density of states): 40 s on 16 vCPUs (Intel Xeon).", "Together these used 85 vCPU-minutes."]}}